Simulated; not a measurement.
{"formula": "NbS2", "space_group": "P6_3/mmc", "property": "a calculation that gave no result", "of": {"calculation": "the phonons' Boltzmann equation", "settings": {"functional": "r2SCAN", "temperature": 300, "grain": 100}}, "method": {"name": "the phonons' Boltzmann equation, for the crystal as relaxed in r²SCAN+rVV10", "program": "dft"}, "notes": ["The remaining notes are on the crystal's structure and ground state.", "r²SCAN+rVV10 can choose the wrong magnetic order, or give one to a crystal that really has none."], "caution": "The crystal's structure or ground state is in some doubt; see the notes after the results.", "structure": {"cell": {"a": 3.34, "c": 12.14}, "sites": [["Nb", "2b", 0, 0, 0.25], ["S", "4f", "1/3", "2/3", 0.1216]], "relaxed_in": "r²SCAN+rVV10", "starting_structure": "a calculated one from the Materials Project"}, "ground_state": {"method": "r²SCAN+rVV10", "program": "dft", "energy_above_hull_meV_per_atom": 0, "magnetic_order": "antiferromagnetic"}, "notes_on_the_results": {"notes": ["The conductivity isn't settled, since in 2 of the first 2 pairs of displaced supercells the electrons settled with other magnetic moments than the crystal's at rest.", "The remaining notes are on the crystal's structure and ground state.", "In its magnetic order, a distortion shifts atoms by up to 0.02 Å, which is averaged out in the structure that is given.", "Calculated moments can open a gap as narrow as this crystal's in one that is really a metal, as r²SCAN's do in TaSe₂, though a real gap may also be wider."]}, "run_times": {"this_calculation": ["Drawing of randomly displaced supercells: 1 s on 4 vCPUs (AMD EPYC).", "r²SCAN+rVV10 single point, 4 runs (12 k-points, spin-polarised): from 88 s (72 atoms) to 7.0 min (120 atoms) on 16 vCPUs (AMD EPYC), summing to 14 min.", "Together these used 3.6 vCPU-hours."]}}